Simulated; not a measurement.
{"formula": "MoSi2", "space_group": "I4/mmm", "property": "lattice thermal conductivity", "of": {"temperature_K": 300}, "method": {"name": "the phonons' Boltzmann equation with three-phonon, four-phonon and isotope scattering but none by electrons, and wave-like tunnelling between branches, on forces from r²SCAN", "program": "The DFT code, phono3py 4.13 and FourPhonon 1.3, with our own scripts for the force constants", "known_error": "In our test on six metals, against the lattice's part in published calculations that have the electrons' scattering, three came within 15% and three were about 2 to 4 times too high, and four carbides and nitrides that we checked for their high values were 4 to 9 times too high."}, "notes": ["The conductivity is a mean over directions, for the perfect lattice as it is at 0 K, whether or not that survives to this temperature.", "The force constants were fitted to the forces in 88 randomly displaced supercells, without the long-range forces of Born charges, which need a gap.", "In r²SCAN the crystal has no gap, or one of under 0.1 eV. Heat that electrons carry, which is most of a good metal's, is left out, and so is their scattering of phonons. In our test, InAs, InSb and black phosphorus, whose calculated gaps are under 0.1 eV, came within 13% of their measured conductivities. Cu, TiC and θ-TaN came within 15% of the lattice's part in published calculations that have that scattering, but W was 4 times as high. Al was about 2 to 3.5 times as high as published even without it.", "The strongest bonds set the cubic forces' share, which says little of a loosely held atom.", "The carriers' medians are weighted by the heat that each mode carries, and that of the free path needn't be the product of the other two. These medians follow whichever modes still carry the heat, so more scattering can raise them.", "Branches are counted from the lowest at each wavevector.", "The phonons' mesh has 6,498 wavevectors, and a listed mode's share of the heat is that of all its equivalent wavevectors together. The modes nearest Γ also stand for the longer waves that the mesh misses, so their shares, and those of the lowest frequencies, depend on the mesh.", "The grains' walls are taken to scatter every phonon.", "The heat capacity and the diffusivity too are the vibrations' alone.", "The supercells' electrons are smeared by 0.2 eV, which weakens any anomaly that comes from the Fermi surface.", "Wavevectors q are in the reciprocal axes of the conventional cell."], "values": {"conductivity_W_per_m_K": 40, "conductivity_by_axis_W_per_m_K": {"a": 36, "b": 36, "c": 46}, "isotopically_pure_conductivity_W_per_m_K": 54, "conductivity_in_100_nm_grains_W_per_m_K": 25, "lattice_thermal_diffusivity_mm2_per_s": 15, "isochoric_heat_capacity_MJ_per_m3_K": 2.62, "heat_carriers": {"median_free_path_nm": 44, "median_speed_km_per_s": 4.1, "median_lifetime_ps": 11, "percent_of_heat_capacity_that_carries_half_the_heat": 4.7}, "frequency_below_which_heat_is_carried_cm-1": {"50%": 180, "90%": 320}, "percent_of_heat_by_frequency_cm-1": {"0 to 50": 10, "50 to 100": 13, "100 to 150": 15, "150 to 200": 23, "200 to 250": 17, "250 to 300": 9, "300 to 350": 7, "350 to 400": 5, "over 400": 1}, "percent_of_heat_by_branch": {"1": 28, "2": 22, "3": 30, "4": 3, "5": 3, "6": 4, "7 to 9": 10}, "modes_that_carry_the_most_heat": [{"branch": 3, "at": "q = (1/19, 0, 0)", "equivalent_wavevectors": 4, "frequency_cm-1": 44, "speed_km_per_s": 7.9, "lifetime_ps": 130, "percent_of_heat": 2.5}, {"branch": 1, "at": "q = (1/19, 0, 1/9)", "equivalent_wavevectors": 8, "frequency_cm-1": 39, "speed_km_per_s": 5.4, "lifetime_ps": 78, "percent_of_heat": 1.2}, {"branch": 3, "at": "q = (1/19, 0, 1/9)", "equivalent_wavevectors": 8, "frequency_cm-1": 63, "speed_km_per_s": 8.6, "lifetime_ps": 30, "percent_of_heat": 1.1}, {"branch": 3, "at": "q = (0, 0, 1/9)", "equivalent_wavevectors": 2, "frequency_cm-1": 43, "speed_km_per_s": 9.0, "lifetime_ps": 98, "percent_of_heat": 1.0}, {"branch": 2, "at": "q = (1/19, 0, 0)", "equivalent_wavevectors": 4, "frequency_cm-1": 31, "speed_km_per_s": 5.7, "lifetime_ps": 88, "percent_of_heat": 0.9}, {"branch": 3, "at": "q = (1/19, 1/19, 1/9)", "equivalent_wavevectors": 8, "frequency_cm-1": 78, "speed_km_per_s": 8.4, "lifetime_ps": 24, "percent_of_heat": 0.8}, {"branch": 1, "at": "q = (1/19, 1/19, 0)", "equivalent_wavevectors": 4, "frequency_cm-1": 39, "speed_km_per_s": 4.9, "lifetime_ps": 120, "percent_of_heat": 0.8}, {"branch": 2, "at": "q = (1/19, 0, 1/9)", "equivalent_wavevectors": 8, "frequency_cm-1": 41, "speed_km_per_s": 5.6, "lifetime_ps": 45, "percent_of_heat": 0.7}], "heat_capacity_weighted_anharmonic_linewidth_percent_of_frequency": 0.25, "cubic_forces_at_classical_thermal_displacements_percent_of_harmonic": 11, "four_phonon_percent_of_heat_carrying_phonons_scattering": 7, "tunnelling_percent_of_conductivity": 0}, "measured": ["Measured: thermal conductivity 50 W/(m K) (tetragonal).", "Measured: thermal conductivity 49 W/(m K) (tetragonal).", "Measured: thermal conductivity 48.5 W/(m K) (293 K).", "Measured: thermal conductivity 58.9 W/(m K) (C11b).", "Measured: thermal conductivity 60 W/(m K) (ceramic, 298 K, dense, fine-grained, typical value).", "Measured: thermal conductivity 49 W/(m K) (ceramic, 293 K).", "Measured: thermal conductivity 48.74 W/(m K) (293 K)."], "structure": {"cell": {"a": 3.202, "c": 7.819}, "sites": [["Mo", "2a", 0, 0, 0], ["Si", "4e", 0, 0, 0.3353]], "relaxed_in": "r²SCAN", "starting_structure": "a measured one from the Crystallography Open Database"}, "ground_state": {"method": "r²SCAN", "program": "dft", "energy_above_hull_meV_per_atom": 0, "magnetic_order": "none"}, "notes_on_the_results": {"notes": ["The conductivity would be 10% higher without four-phonon scattering, and 2% lower in the relaxation-time approximation.", "Our own correction for the longest sound waves, which phono3py's mesh samples poorly, gives 5% of the conductivity.", "A separate calculation of its harmonic spectrum, by frozen waves, found no imaginary mode at its own wavevectors."]}, "run_times": {"this_property": ["Drawing of randomly displaced supercells: 1 s on 4 vCPUs (Intel Xeon).", "r²SCAN single point, 92 runs: from 4 s (18 atoms, 72 k-points) to 52 s (30 atoms, 120 k-points) on 16 vCPUs, summing to 20 min.", "phono3py and FourPhonon, phonon Boltzmann transport with three-phonon scattering and randomly sampled four-phonon processes, after a fit of force constants to given forces (3 atoms, 6,498 three-phonon q-points): 6.3 min on 16 vCPUs (AMD EPYC).", "Together these used 6.9 vCPU-hours."]}}